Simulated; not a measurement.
{"formula": "Y2PtSe", "space_group": "R-3m", "property": "Bader charges", "method": {"name": "r²SCAN, with Bader's analysis of the density", "program": "our DFT code", "known_error": "In our tests on over 100 crystals, our DFT code's and VASP's mean charges of an element differed by 0.01 e in the median, and by about 0.3 e at most, in perchlorates, where our DFT code's match a calculation with all the electrons."}, "notes": ["A Bader charge is not an oxidation state: in a salt it's usually smaller, and in an alloy it also counts how the atoms share the space.", "Our own script averages the atoms' charges, and gives any maximum of the density on a bond between two like atoms of a non-metal or metalloid to those atoms.", "Electrons between the atoms, as in an electride, count as an atom's unless the density has a maximum there.", "The values leave out spin–orbit coupling."], "structure": {"cell": {"a": 4.016, "c": 21.06}, "sites": [["Y", "6c", 0, 0, 0.2563], ["Pt", "3a", 0, 0, 0], ["Se", "3b", 0, 0, 0.5]], "relaxed_in": "r²SCAN", "starting_structure": "a calculated one from the Alexandria database"}, "values": {"mean_charges_e": {"Y": 1.8, "Pt": -2.12, "Se": -1.49}, "mean_basin_volumes_Å3": {"Y": 15.6, "Pt": 34.0, "Se": 32.9}}, "ground_state": {"method": "r²SCAN", "program": "our DFT code", "energy_above_hull_meV_per_atom": 65, "magnetic_order": "none"}, "notes_on_the_results": {"notes": ["The remaining notes are on the crystal's structure and ground state.", "Another structure of this formula, one from Alexandria in space group Cmcm, lies 42 meV per atom below the crystal."]}, "run_times": {"this_property": ["Our DFT code, r²SCAN single point with Bader charges (4 atoms, 2,704 k-points): 40 s on 4 vCPUs (Intel Xeon)."]}}